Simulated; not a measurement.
{"formula": "HoRu3B2", "space_group": "P6/mmm", "property": "relaxed structure and formation energy", "method": {"name": "r²SCAN", "program": "our DFT code", "known_error": "On compounds of trivalent lanthanides with 4f in the core in our tests, it missed measured volumes by 1.5% and five formation enthalpies by 0.1 eV per atom on average. Its competing phases and elements may have used one too. Put on one zero, their energies agreed within 0.13 meV per atom in nine of ten, but about one magnetic run in fifty ended in another state."}, "notes": ["A learned potential took the relaxation's first steps, and DFT finished it. No distortion of lower symmetry was looked for, except any that an order of spins or orbitals brings, so the crystal may be unstable against one.", "The hull is built from a list of measured and predicted phases of these elements, in the same method. Most of those were relaxed by a learned potential and then loosely by DFT, which in a few left the potential's cell as it was.", "The states at the Fermi level are averaged over about 0.1 eV.", "The formation energy is relative to hcp Ho (taken without spin, though weak 5d moments would lower it by about 20 meV per atom), hcp Ru and α-rhombohedral B.", "Our list of phases has no other structure of this formula, so none was compared.", "Ho is calculated as trivalent, with its 4f electrons held in the core, so their moment and levels are left out. Its PAW file is pslibrary's, regenerated with an added f projector that was set by agreement with VASP.", "Holding 4f in the core leaves false steps in formation energy from one lanthanide to the next. The energy above the hull mostly cancels these steps. A frozen 4f shell overstates the lanthanides' contraction. In our r²SCAN tests against measured cells, insulators' volumes were typically 2% too large with Pr or Nd and 1 to 2% too small with Dy to Tm, against 0.5% too large with Y, La or Lu."], "structure": {"cell": {"a": 5.461, "c": 3.014}, "sites": [["Ho", "1a", 0, 0, 0], ["Ru", "3g", 0.5, 0, 0.5], ["B", "2c", "1/3", "2/3", 0]], "relaxed_in": "r²SCAN", "before_relaxation": {"source": "a measured one from the Crystallography Open Database", "space_group": "P6/mmm", "cell": {"a": 5.466, "c": 3.017}, "sites": [["Ho", "1a", 0, 0, 0], ["Ru", "3g", 0.5, 0, 0.5], ["B", "2c", "1/3", "2/3", 0]]}}, "values": {"formation_energy_eV_per_atom": -0.529, "energy_above_hull_meV_per_atom": 0, "band_gap_eV": 0.0, "states_at_fermi_level_per_eV_per_atom": 0.59, "unenhanced_sommerfeld_coefficient_mJ_per_K2_per_mol_of_atoms": 1.39, "density_g_per_cm3": 10.45, "volume_Å3_per_atom": 12.97, "magnetic_order_without_4f_moments": "none", "dimensions_of_bonding": 3, "is_polar": false, "nearest_neighbours_Å": {"Ru–B": 2.18, "Ho–Ho": 3.01}, "neighbours": {"Ho": "2 Ho at 3.01 Å, 12 Ru at 3.12 Å and 6 B at 3.15 Å", "Ru": "4 B at 2.18 Å, 6 Ru (4 at 2.73 and 2 at 3.01 Å) and 4 Ho at 3.12 Å", "B": "6 Ru at 2.18 Å and 3 Ho at 3.15 Å"}, "lowest_mixture_of_other_formulas": [{"formula": "HoRu2B2", "space_group": "Fddd", "share_of_atoms": 0.833, "formation_energy_eV_per_atom": -0.626, "structure_is_by_analogy": true}, {"formula": "Ru", "share_of_atoms": 0.167}], "energy_above_that_mixture_meV_per_atom": -7}, "measured": ["Measured at an unlisted temperature: a = 5.466 Å and c = 3.017 Å (Hiebl et al., Inorganic Chemistry, 1980; COD 4331425). The relaxed volume is 0.3% smaller.", "Measured: volume 13.01 Å³/atom (diffraction)."], "notes_on_the_results": {"notes": ["The relaxed crystal is itself among the listed phases, one from the Materials Project, and the Materials Project or the COD lists a sample in its space group.", "No lower state came from starting with parallel or opposed spins."]}, "run_times": {"relaxation_and_ground_state": ["Our DFT code, r²SCAN single point, 9 runs: from 7 s (6 atoms, 588 k-points, light settings) to 17 s (12 atoms, 294 k-points, spin-polarised, light settings) on 4 vCPUs (AMD EPYC), summing to 95 s.", "Our DFT code, r²SCAN single point, 3 runs (12 atoms, spin-polarised, light settings): from 10 s (294 k-points) to 20 s (288 k-points) on 16 vCPUs (AMD EPYC), summing to 40 s.", "Our DFT code, r²SCAN relaxation, 2 runs (6 atoms): 12 s (588 k-points, 6 steps) and 18 s (1,296 k-points, 4 steps) on 4 vCPUs (AMD EPYC).", "Our DFT code, r²SCAN single point with band energies (6 atoms, 637 k-points, bands at 228 k-points): 13 s on 4 vCPUs (AMD EPYC).", "Together these used 20 vCPU-minutes."]}}